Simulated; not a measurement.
{"formula": "Sr2FeTcO6", "space_group": "I4/m", "property": "electric field gradients and quadrupole couplings", "method": {"name": "r²SCAN+U (U = 2.5 eV on Fe)", "program": "dft", "known_error": "In our tests on 74 crystals, none a known magnet or with a U, 83 quadrupole couplings lay typically 10% from the measured ones, but small ones can be far off, and in four salts with nearly degenerate d orbitals Fe's Mössbauer splittings were mostly 1.6 to 3 times too large."}, "notes": ["The gradients are for atoms at rest. Vzz is the tensor's principal value of largest size. A coupling is the size of eQVzz/h, for the isotope's tabulated quadrupole moment Q (Stone, IAEA, INDC(NDS)-0833, 2021). A site's number counts its element's sites in the structure's order.", "The gradients are those of the magnetic state, whose order, uneven filling of the orbitals or slight distortion can give a site a gradient or an asymmetry that the structure's symmetry forbids. Where it makes a site's atoms differ, the largest is given. An NQR line leaves out the hyperfine field of that order, which would split it.", "The remaining notes are on the crystal's structure and ground state.", "r²SCAN+U can choose the wrong magnetic order, or give one to a crystal that really has none."], "caution": "Some of these results are doubtful; see the notes after them.", "values": {"sites": {"Sr": {"Vzz_1e21_V_per_m2": -2.43, "asymmetry": 0.0, "isotope": "87Sr", "quadrupole_coupling_size_MHz": 17.9, "highest_NQR_line_MHz": 2.99}, "Fe": {"Vzz_1e21_V_per_m2": 0.58, "asymmetry": 0.0}, "Tc": {"Vzz_1e21_V_per_m2": 0.51, "asymmetry": 0.0, "isotope": "99Tc", "quadrupole_coupling_size_MHz": 1.58, "highest_NQR_line_MHz": 0.263}, "O1": {"Vzz_1e21_V_per_m2": 4.83, "asymmetry": 0.0, "Vzz_axis": "along c (along its bonds to Fe and Tc)", "isotope": "17O", "quadrupole_coupling_size_MHz": 2.99, "highest_NQR_line_MHz": 0.897}, "O2": {"Vzz_1e21_V_per_m2": 4.72, "asymmetry": 0.02, "Vzz_axis": "at right angles to c (along its bonds to Fe and Tc)", "isotope": "17O", "quadrupole_coupling_size_MHz": 2.92, "highest_NQR_line_MHz": 0.876}}}, "structure": {"cell": {"a": 5.535, "c": 7.921}, "sites": [["Sr", "4d", 0, 0.5, 0.25], ["Fe", "2a", 0, 0, 0], ["Tc", "2b", 0, 0, 0.5], ["O", "4e", 0, 0, 0.2539], ["O", "8h", 0.2233, 0.2845, 0]], "relaxed_in": "r²SCAN+U (U = 2.5 eV on Fe)", "starting_structure": "a guess, made by putting other elements into another crystal's structure, and relaxing or resizing it with learned potentials"}, "ground_state": {"method": "r²SCAN+U", "program": "dft", "energy_above_hull_meV_per_atom": 0, "magnetic_order": "ferrimagnetic"}, "notes_on_the_results": {"notes": ["By Löwdin's projections, O1's p orbital along the axis of Vzz holds 1.60 electrons, and the two across it 1.70 each on average; O2's p orbital along the axis of Vzz holds 1.60 electrons, and the two across it 1.70 each on average. These counts move charge from anions to cations, so they compare only between sites with like neighbours, and to about 0.03 electron. In our tests an imbalance of under 0.2 electron followed the gradient poorly.", "At Sr, Fe and Tc, a coarser mesh of k-points may change the gradient by up to a quarter, or by 0.04 × 10²¹ V/m² where it is small.", "The remaining notes are on the crystal's structure and ground state.", "The Tc ions lie on a symmetry axis and, by a rough count from the net moment, may have their d level partly filled. Uniform strains that split it led to no clearly lower state, but no run started from a Jahn–Teller distortion that alternates from ion to ion. So r²SCAN+U could have missed a gap that needs such a distortion, or an order of the orbitals or charges.", "The electrons with a U may settle in several states, and this is the lowest that a search found in this cell.", "The crystal comes out as a metal with its U, which suits insulators: a U favours moments, and an order of charges or orbitals that would open a gap can be missed."]}, "run_times": {"this_property": ["r²SCAN+U single point with electric field gradients, 2 runs (10 atoms, spin-polarised): 20 s (12×12×12 k-mesh) and 32 s (15×15×15 k-mesh) on 16 vCPUs (AMD EPYC).", "r²SCAN+U single point (10 atoms, 9×9×9 k-mesh, spin-polarised): 30 s on 16 vCPUs (Intel Xeon).", "Together these used 22 vCPU-minutes."]}}